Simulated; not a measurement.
{"formula": "Zr2Ti3Co4", "space_group": "P2_1/c", "property": "plasma frequency and Fermi velocity", "method": {"name": "r²SCAN", "program": "The DFT code and BoltzTraP2 26.3.1", "known_error": "In our tests on 28 metals, its plasma frequencies missed the measured ones by 13% in the median and were mostly too high, most of all in the magnets Fe and FeSn, at 1.7 and 2.6 times the measured."}, "notes": ["BoltzTraP2 interpolated the bands from 1632 irreducible k-points. The sums over the Fermi surface are at 300 K, without spin–orbit coupling. The plasma frequency is Drude's, unscreened. All electrons are taken to have one mean free path λ, which isn't calculated. Correlations that make electrons heavier are left out.", "The remaining notes are on the crystal's structure and ground state.", "r²SCAN puts the magnetic metals Cr, Fe and Co too low in energy beside many of their compounds, so one that has been made can seem unstable, most of all where that element is among its competing phases."], "structure": {"cell": {"a": 6.02, "b": 7.083, "c": 6.773, "beta": 111.55}, "sites": [["Zr", "4e", 0.3388, 0.1943, 0.43], ["Ti", "2a", 0, 0, 0], ["Ti", "4e", 0.2229, 0.5944, 0.2062], ["Co", "4e", 0.1105, 0.6509, 0.853], ["Co", "4e", 0.3903, 0.5629, 0.6347]], "relaxed_in": "r²SCAN", "starting_structure": "a calculated one from the Alexandria database"}, "values": {"plasma_frequency_eV": 2.03, "rms_fermi_velocity_1e5_m_per_s": 1.7, "resistivity_times_mean_free_path_1e-16_ohm_m2": 22.3, "lowest_plasma_frequency_eV": 1.71, "highest_plasma_frequency_eV": 2.2, "resistivity_times_mean_free_path_along_best_axis_1e-16_ohm_m2": 19.0, "resistivity_times_mean_free_path_along_worst_axis_1e-16_ohm_m2": 30.1}, "ground_state": {"method": "r²SCAN", "program": "dft", "energy_above_hull_meV_per_atom": 135, "magnetic_order": "none"}, "notes_on_the_results": {"notes": ["The plasma frequency is 2.20 eV at 20° from the normal to the bc plane, 2.15 along b and 1.71 at 20° from c, with a root mean square of 2.03. On their own k-mesh, these sums have 0.81 states per eV and atom at the Fermi level.", "The resistivity times λ is 19.0 × 10⁻¹⁶ Ω m² at 14° from [101], 20.4 along b and 30.1 at 7° from [10−1], with a harmonic mean of 22.3."]}, "run_times": {"this_property": ["r²SCAN single point with band energies, 9 runs (18 atoms, 180 k-points): from 28 s (bands at 87 k-points) to 54 s (bands at 320 k-points) on 16 vCPUs, summing to 5.9 min.", "BoltzTraP2, band interpolation and Boltzmann transport, 4 runs (18 atoms, 10 bands): from 3 s (87 irreducible k-points) to 13 s (1,632 irreducible k-points) on 4 vCPUs (AMD EPYC), summing to 22 s.", "Together these used 96 vCPU-minutes."]}}